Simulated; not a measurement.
{"film": "Rh", "face": "Rh(111)", "precursor": "Rh(EtCp)(cod)", "co_reactants": ["O3", "H2"], "abbreviations": {"EtCpH": "1-ethylcyclopentadiene, C7H10", "EtCp": "ethylcyclopentadienyl, C7H9", "cod": "1,5-cyclooctadiene, C8H12"}, "about": "A calculated cycle of thermal atomic layer deposition (ALD), in growth on one face of the film itself, so it says nothing of nucleation on another material. Its values are calculated, and use a measurement only where they say so. The precursor and the process may never have been tried, and volatility wasn't calculated. * marks an adsorbed species, (g) a gas and (s) a solid. Formulas show which atoms are joined, and no multiple bonds.", "caveat": "In rev-vdW-DF2's tests of this slab with Cl, CO and an adatom, a finer k-mesh than the energies' moved an energy of adsorption by up to 0.01 eV (0.6%), a wider cell (where the site was the same) by 0.04 eV (2.1%), and more held layers by 0.06 eV (3.0%), where the percentages are of those energies' mean size. The clean slab has no moment in rev-vdW-DF2, but r²SCAN+rVV10 has a magnetic state that is 3 meV an atom lower, which isn't used.", "series": ["Thermal ALD on Rh(111) with O3 and then H2, in which the metal's precursor changes", "Thermal ALD on Rh(111) from Rh(EtCp)(cod), in which the co-reactant changes", "Thermal ALD from Rh(EtCp)(cod) and O3 and then H2, in which the film or its face changes"], "conditions": "Rh(EtCp)(cod) at 10 Pa for 2 s, then O3 at 100 Pa for 10 s, then H2 at 100 Pa for 10 s, each followed by 5 s in vacuum.", "method": {"slab": "The slab was cut from the crystal at rev-vdW-DF2's lattice (a = 3.811 Å), and is 6.6 Å thick, with its lowest 50% of atoms held.", "dft": "Plane-wave PAW DFT in our DFT code. Each adsorbed fragment and each step was calculated alone on a slab about 11 to 14 Å wide. Learned potentials proposed poses and paths, and rev-vdW-DF2 gave the structures and the adsorbates' harmonic vibrations. r²SCAN+rVV10, optB88-vdW and RPBE are single points on those. optB88-vdW is close kin to rev-vdW-DF2, so their agreement shows little. RPBE has no dispersion, and can leave a molecule unbound on those structures, which acts as a false barrier to its landing, so its kinetics means little for bulky precursors.", "network": "The steps were listed by rule: the loss of each ligand, the scissions of small fragments, chosen transfers of H and of ligands, and the ways to volatile products. A step outside that list may be faster. A metal complex or silane that any of our cycles doses is taken only in the pose in which it lands, even where a step makes it on the face. Some have a form that is lower by 0.2 to about 2 eV, so such a step can be far too slow. A larger ligand breaks down only by the one or two routes that a rough search with the learned potential PET-MAD found easiest, and takes H in one order. That choice matters: for one Ru precursor, adding other cycles' carbon fragments cut the growth 7 to 600 times, and the precursor's own deposition thousands of times.", "rates": "Harmonic transition-state theory, on the adsorbates' own modes less a saddle's lowest, with those under 50 cm⁻¹ raised to that, and ideal gases with their full entropy. There's no tunnelling, and equivalent paths count once. Diffusion and a molecule's landing in its adsorbed state are assumed to have no barrier. An atom joins or leaves a solid, with no barrier, as a bare adatom. On a flat face a lone one usually lies well above the solid, so the last ligand may leave more easily at a real step or island. A metal atom can also do so with one of the face's O, as at a kink, and in a further run with one halogen. Either can give etching, which may or may not be real. Where DFT's layers of a compound film's own elements, or of Al or Zn, gather into islands, atoms also pass straight between those and the solids, which can speed etching as well as growth, though a step's values are a lone adatom's. Other atoms first have to leave theirs.", "simulation": "Our own mean-field rate equations, with 15 sites a nm² and nothing fitted to measurements, ran from the clean face for up to 100 cycles. Residues can go on building up for thousands, so even a growth that isn't marked as still changing may later fall, or stop. By-products never return, one with a metal, Si or B but no C or H leaves no faster than its vapour pressure in that functional allows (where it isn't also a reactant, and the calculated solids and 100 Pa of O2 can make it up; RPBE's is often many powers of ten above the others', and can give false etching), and the face keeps its structure. In a cycle, residues stay on top and block the face, and a solid that their chemical potentials favour is only noted. The precursor was also run by itself, on the steps that all its cycles on this face share, and once more with its metal's carbides, nitrides, oxides and phosphides free to grow and one atomic layer of the film within reach. Any carbon of its own can also become graphite, with no barrier, in a third such run, and in no other. In those three its own O, and its N except on a nitride, are crowded as its other fragments are. No other solid has a surface of its own, so the model can miss the growth of an oxide that ends a real window. The cycles ended sooner only where they repeated exactly, or were very slow to integrate. Any others are marked as still changing if their deposit varied by over 5% plus 0.005 atoms a nm² in the last 30, unless they swing. A swing's mean can depend on the time steps. Bare foreign adatoms that are under 1e-20 a site name no solid, unless the face also holds islands of them, or bare carbon chains.", "crowding": "A fragment's binding weakens as in DFT's layers of it, or of one with the same two or more atoms other than H, and steeply beyond the densest, which a small cell can make too sharp for a large ligand. Any other, and NH3, is raised by the layer's spreading pressure times its van der Waals footprint, and if it's volatile by at most its binding. Any attraction in DFT's layers is left out, unless single atoms gather into islands. A gas with a calculated vapour pressure counts as volatile above 1e-4 Pa, a sharp switch that can itself start or stop the growth. Only this cycle's own layers lend their curves, so another cycle on this face may crowd the same fragment differently. A molecule that may lie on top of the layer takes almost no room, so one that evaporates slowly can pile up past a layer. A metal complex's saddle is raised as its reactants are, and any other by the mean of its two sides. There are no hydrogen bonds between unlike species, so NH3 and H2O are hindered too much. In 5678 of our rev-vdW-DF2 calculations of a fragment or a saddle in a layer of another, made after this rule was chosen, the mean rise was 0.52 eV, and 0.80 eV by this rule, whose mean error was 0.50 eV (77% of the rises' mean size). 40% of those layers were of O, CO, Cl or F, and 75% on pure metals. A full layer can jam, since a step's products need their whole size in it, which can give a false lack of growth. Growth can be very sensitive to those sizes: making one residue 7% smaller cut one cycle's a hundredfold, and giving fragments that differ only in H their own sizes, in place of one, moved some onsets by over 200 K, in several functionals alike. The model also assumes that H crowds only H, that bare metal atoms crowd only each other, that a co-reactant's own O, N, halogen, Si, B, Al or Zn species crowd only each other (but for O beside a halide or oxide precursor), and that all the rest crowd each other. In DFT's layers those groups do crowd each other. The assumption stands in for a real layer's defects and for reactions on top of it, so the groups' amounts can add up to more than a real face holds. One further run has a single group. Where a layer was calculated in two cells, and its lone fragment binds more strongly in the wider one than in the narrower, that gain is left out, as is any smaller repulsion."}, "checks_against_measurements": ["This model missed our pass mark against published processes (70% of each outcome right, and temperatures within 50 K, better than guessing their median and 75% in order). So did an earlier version, whose cases guided its changes. It ran at its own doses, on flat faces, and is fitted to no case, but wasn't built blind to any. Growth counted, self-limited or not, at any temperature that the paper tried, unless one foreign solid stayed favoured. The figures are rev-vdW-DF2's. Its new cases are too few for a pass. Of 6 processes that grew the metal, it grew it in 3, but all of those are just old cases with one more dose. In 6 that grew an oxide or a nitride, it grew no metal, but nothing else either. For 7 precursors, its temperatures of decomposition were a mean 219 K from the published ones (42% of the absolute temperature; +162 K with its sign), or 120 K (23%; +40 K) if their carbon can become graphite, against 85 K for guessing their median. Many of the published ones are only upper bounds, and one is disputed. On the old cases, which are no test of the changes, it grew the metal in 19 of the 24 that did (RPBE in 4, and rev-vdW-DF2 in 2 if every adsorbate crowds every other), and wrongly in 3 of the 11 that didn't. It was off by 78 K (16%; +58 K) in 18 lowest reported temperatures of growth, against 47 K for guessing, and by 267 K (50%; +255 K) in 8 of decomposition, or 126 K (24%; +37 K) with graphite, against 86 K. Temperatures outside 50 to 650 °C count as those ends, and without graphite 9 of the 15 precursors didn't decompose below 650 °C. Most of the processes that grew the metal burn the ligands of Ru, Rh or Ir, and none confirms the model's growth from a chloride, or of a silicide or an aluminide.", "Against the tabulated enthalpies of 26 whole reactions of 12 precursors (halides, carbonyls and RuO₄), for each molecule of precursor, the mean absolute error was 1.57 eV (47% of the mean size) in rev-vdW-DF2, 1.59 (47%) in r²SCAN+rVV10, 1.94 (57%) in optB88-vdW and 1.76 (52%) in RPBE. Every one was too far uphill in every method, so the methods' spread doesn't show this error. VASP repeated three of them in all but RPBE, and was a further 0.05 to 0.36 eV uphill (2% to 13% of the error). In rev-vdW-DF2, 93 differences between them of over 0.3 eV (5.1 on average) were 15% off, and 95% had the right sign. So rev-vdW-DF2 missed our pass mark (0.5 eV and 15%). For 3 that burn two precursors' ligands, the mean absolute error was 5.53 eV (8.9% of the mean size) in rev-vdW-DF2, 4.46 (7.1%) in r²SCAN+rVV10, 5.67 (9.1%) in optB88-vdW and 4.88 (7.8%) in RPBE. So rev-vdW-DF2 missed our pass mark (the same).", "Against 15 barriers of small molecules on Ru, Rh, Ir and NiAl, derived from measurements (three are those of functionals that match molecular beams, one of them RPBE), the mean absolute error was 0.41 eV (46% of the mean size) in rev-vdW-DF2, 0.50 (55%) in r²SCAN+rVV10, 0.35 (39%) in optB88-vdW and 0.16 (18%) in RPBE. On average rev-vdW-DF2 put the 7 from the gas 0.56 eV (77%) too low, the 5 splittings on the surface 0.29 eV (31%) too low and the 3 recombinations 0.28 eV (22%) too high. In rev-vdW-DF2, 29 differences between them of over 0.2 eV (0.87 on average) were 58% off, and 86% had the right sign. So rev-vdW-DF2 missed our pass mark (0.2 eV and 25%, with differences under 50% off and 85% right in sign). RPBE met it. Trends between faces are barely tested. No measured case had a halogen, a precursor or a large ligand, or was on Mo or a silicide.", "Against 9 binding energies of H, O and small molecules on Ru, Rh and Ir, derived from measurements, the mean absolute error was 0.33 eV (29% of the mean size) in rev-vdW-DF2, 0.49 (43%) in r²SCAN+rVV10, 0.33 (29%) in optB88-vdW and 0.29 (25%) in RPBE. In rev-vdW-DF2, all of them were too strong. RPBE's error is mostly that of NH₃ and two alkanes, which it binds too weakly or not at all. In rev-vdW-DF2, 7 differences between them of over 0.2 eV (0.61 on average) were 25% off, and 100% had the right sign. So rev-vdW-DF2 missed our pass mark (0.2 eV and 25%, with differences under 50% off and 85% right in sign). Trends between faces are barely tested. No measured case had a halogen, a precursor or a large ligand, or was on Mo or a compound."], "this_network": {"fragments": 128, "steps": {"with a saddle": 217, "with an estimated top": 6, "dropped, since a fragment of theirs falls apart by itself": 1, "left out for want of a value": 2}, "layers": 12, "left_out": ["Rh(EtCp)(cod)* + O* → Rh(EtCp)* + cyclo[CH(O)CH2CH2CHCHCH2CH2CH]*", "CH2* + O* → CH* + OH*"]}, "how_steps_are_given": "Each functional's list is the reaction energy and the barrier (electronic, in eV), and log10 of the rate constant per second at 200, 300 and 400 °C. All are for the bare face, and count from reactants that lie apart, so crowding changes them. A rate is the constant times each reactant's coverage, and a landing's is for one site at its dose's pressure. The bonds and the prefactor are rev-vdW-DF2's, and the prefactor goes with the electronic barrier at 300 °C. The lists of fastest steps rank only scissions, chosen transfers and desorption, and not additions or most other reverse steps, which may be faster.", "cycle": {"simulation": "rev-vdW-DF2's at 275 °C", "outcome": "self-limited growth", "its last cycle's balance for each Rh atom, to two figures, without traces but with side reactions, which an endless supply of gas can make huge": "Rh(EtCp)(cod)(g) + 1.2e+07 O3(g) + 4.9 H2(g) → Rh(s) + 15 CO2(g) + 1.8e+07 O2(g) + 15 H2O(g)", "route": "One closed route along that cycle's net flows, for one unit of Rh. Others run beside it, so its net reaction needn't be the balance. On balance this route takes up no H2.", "net": {"reaction": "Rh(EtCp)(cod)(g) + 81/2 O3(g) → Rh(s) + 15 CO2(g) + 81/2 O2(g) + 21/2 H2O(g)", "electronic energy, and free energy at 200, 300 and 400 °C with each gas at 1 bar, in eV": {"rev-vdW-DF2": [-136.64, -153.2, -156.8, -160.3], "r²SCAN+rVV10": [-155.69, -172.26, -175.85, -179.35], "optB88-vdW": [-138.73, -155.3, -158.9, -162.4], "RPBE": [-142.63, -159.19, -162.79, -166.29]}, "agreement": "The functionals agree on the sign at 300 °C, where they differ by up to 19.05 eV, or 12% of its mean size.", "by_other_methods": {"about": "Enthalpy at 298 K, partly from measurement. The gases and the solid's free atoms are in each method, in Gaussians, with rev-vdW-DF2's vibrations. The atoms condense by their elements' measured enthalpies of sublimation (CRC Handbook, 2000), and a compound forms from its elements in rev-vdW-DF2. It has no spin–orbit coupling, whose lowering of a heavy atom would put deposition further downhill. No rate or simulation uses it. Against the tabulated enthalpies of 12 reductions of gaseous halides and oxides by H₂, the mean absolute error was 0.46 eV (20% of the mean size) in ωB97M-V, 0.55 (23%) in ωB97M(2) and 0.35 (15%) in CCSD(T). So ωB97M-V missed our pass mark (0.5 eV and 15%). On the 26 reactions by which the slabs' methods were checked, the mean absolute error was 0.72 eV (21% of the mean size) in ωB97M-V, 0.85 (25%) in ωB97M(2) and 0.32 (9.4%) in CCSD(T). On the 3 that burn ligands, the mean absolute error was 1.68 eV (2.7% of the mean size) in ωB97M-V, 1.68 (2.7%) in ωB97M(2) and 0.32 (2.1%) in CCSD(T) (on the 1 that gave a value). No scored case had Rh or Ir.", "enthalpy_at_25_°C_eV": {"CCSD(T)": -151.76, "ωB97M-V": -164.14, "ωB97M(2)": -162.15}}}, "doses": [{"dose": "Rh(EtCp)(cod)", "sum": "Rh(EtCp)(cod)(g) → Rh(s) + CCHCHCHCCHCHC* + CCHCHCHCCHC* + 6 H2(g)", "steps": [{"step": "Rh(EtCp)(cod)(g) → Rh(EtCp)(cod)*", "rev-vdW-DF2": [-1.56, 0.0, 3.7, 3.6, 3.6], "r²SCAN+rVV10": [-1.96, 0.0, 3.7, 3.6, 3.6], "optB88-vdW": [-1.63, 0.0, 3.7, 3.6, 3.6], "RPBE": [0.37, 0.37, -5.2, -4.4, -3.8]}, {"step": "Rh(EtCp)(cod)* → Rh(cyclo[C(CHCH3)CHCHCHCH])(cod)* + H*", "rev-vdW-DF2": [-1.87, 0.33, 10.4, 10.8, 11.1], "r²SCAN+rVV10": [-2.1, 0.25, 11.3, 11.5, 11.7], "optB88-vdW": [-1.77, 0.48, 8.8, 9.5, 10.0], "RPBE": [-0.56, 0.69, 6.6, 7.6, 8.4], "bonds_at_the_saddle": "C–H 1.43 Å", "log10_prefactor": 13.7}, {"step": "Rh(cyclo[C(CHCH3)CHCHCHCH])(cod)* → Rh(cod)* + cyclo[C(CHCH3)CHCHCHCH]*", "rev-vdW-DF2": [-0.7, 0.05, 12.8, 12.9, 12.9], "r²SCAN+rVV10": [-0.78, 0.04, 12.9, 13.0, 13.0], "optB88-vdW": [-0.7, 0.05, 12.8, 12.9, 13.0], "RPBE": [-1.11, 0.03, 13.0, 13.1, 13.1], "bonds_at_the_saddle": "Rh–C 2.34 Å", "log10_prefactor": 13.3}, {"step": "Rh(cod)* → Rh(cyclo[CH2CH2CHCHCH2CHCHCH])* + H*", "rev-vdW-DF2": [0.12, 0.98, 3.3, 4.9, 6.0], "r²SCAN+rVV10": [0.09, 0.9, 4.1, 5.5, 6.6], "optB88-vdW": [0.18, 1.06, 2.4, 4.2, 5.4], "RPBE": [0.2, 1.36, -0.8, 1.5, 3.2], "bonds_at_the_saddle": "C–H 1.18 Å", "log10_prefactor": 13.5}, {"step": "Rh(cyclo[CH2CH2CHCHCH2CHCHCH])* → Rh* + cyclo[CH2CH2CHCHCH2CHCHCH]*", "note": "Its top is the highest of several saddles.", "rev-vdW-DF2": [0.19, 1.14, 1.4, 3.3, 4.5], "r²SCAN+rVV10": [-0.02, 1.01, 2.8, 4.4, 5.5], "optB88-vdW": [0.3, 1.21, 0.6, 2.6, 4.0], "RPBE": [1.02, 1.96, -7.3, -4.0, -1.6], "bonds_at_the_saddle": "Rh–C 2.02 Å", "log10_prefactor": 13.3}, {"step": "cyclo[CH2CH2CHCHCH2CHCHCH]* → cyclo[CH2CHCHCHCH2CHCHCH]* + H*", "rev-vdW-DF2": [-0.43, 0.4, 9.9, 10.5, 10.9], "r²SCAN+rVV10": [-0.5, 0.38, 10.1, 10.6, 11.0], "optB88-vdW": [-0.34, 0.5, 8.9, 9.6, 10.2], "RPBE": [-0.25, 0.55, 8.4, 9.2, 9.8], "bonds_at_the_saddle": "C–H 1.48 Å", "log10_prefactor": 14.0}, {"step": "cyclo[CH2CHCHCHCH2CHCHCH]* → cyclo[CCHCH2CHCHCHCH2CH]* + H*", "rev-vdW-DF2": [0.06, 0.55, 8.6, 9.4, 10.0], "r²SCAN+rVV10": [0.03, 0.55, 8.5, 9.3, 9.9], "optB88-vdW": [0.13, 0.62, 7.8, 8.7, 9.4], "RPBE": [0.11, 0.61, 7.9, 8.8, 9.5], "bonds_at_the_saddle": "C–H 1.62 Å", "log10_prefactor": 14.2}, {"step": "cyclo[CCHCH2CHCHCHCH2CH]* → cyclo[CCCH2CHCHCHCH2CH]* + H*", "rev-vdW-DF2": [-0.12, 0.45, 9.4, 10.1, 10.5], "r²SCAN+rVV10": [-0.14, 0.46, 9.3, 10.0, 10.4], "optB88-vdW": [-0.06, 0.51, 8.8, 9.5, 10.1], "RPBE": [-0.08, 0.5, 8.9, 9.6, 10.1], "bonds_at_the_saddle": "C–H 1.57 Å", "log10_prefactor": 14.0}, {"step": "cyclo[CCCH2CHCHCHCH2CH]* → cyclo[CCCH2CHCHCCH2CH]* + H*", "rev-vdW-DF2": [-0.08, 0.58, 8.2, 9.0, 9.6], "r²SCAN+rVV10": [-0.11, 0.59, 8.0, 8.9, 9.5], "optB88-vdW": [0.08, 0.73, 6.6, 7.7, 8.5], "RPBE": [0.13, 0.79, 6.0, 7.2, 8.1], "bonds_at_the_saddle": "C–H 1.52 Å", "log10_prefactor": 14.1}, {"step": "cyclo[CCCH2CHCHCCH2CH]* → cyclo[CCCH2CHCHCCHCH]* + H*", "rev-vdW-DF2": [-0.29, 0.53, 9.0, 9.7, 10.3], "r²SCAN+rVV10": [-0.36, 0.49, 9.4, 10.1, 10.6], "optB88-vdW": [-0.18, 0.66, 7.6, 8.6, 9.3], "RPBE": [-0.19, 0.64, 7.9, 8.8, 9.5], "bonds_at_the_saddle": "C–H 1.49 Å", "log10_prefactor": 14.4}, {"step": "cyclo[CCCH2CHCHCCHCH]* → cyclo[CCCHCHCCHCHCH]* + H*", "rev-vdW-DF2": [-0.32, 0.69, 7.0, 8.1, 8.8], "r²SCAN+rVV10": [-0.42, 0.64, 7.4, 8.4, 9.2], "optB88-vdW": [-0.28, 0.76, 6.1, 7.4, 8.3], "RPBE": [-0.28, 0.75, 6.2, 7.5, 8.3], "bonds_at_the_saddle": "C–H 1.48 Å", "log10_prefactor": 14.1}, {"step": "cyclo[CCCHCHCCHCHCH]* → CCHCHCHCCHCHC*", "rev-vdW-DF2": [-0.56, 0.98, 3.1, 4.8, 6.1], "r²SCAN+rVV10": [-0.74, 0.96, 3.2, 4.9, 6.2], "optB88-vdW": [-0.52, 1.02, 2.5, 4.4, 5.7], "RPBE": [-0.53, 1.0, 2.8, 4.6, 5.9], "bonds_at_the_saddle": "C–C 1.95 Å", "log10_prefactor": 13.4}, {"step": "cyclo[C(CHCH3)CHCHCHCH]* → cyclo[C(CHCH2)CHCHCHCH]* + H*", "rev-vdW-DF2": [-0.15, 0.6, 7.4, 8.3, 9.0], "r²SCAN+rVV10": [-0.24, 0.57, 7.7, 8.6, 9.2], "optB88-vdW": [-0.04, 0.71, 6.2, 7.4, 8.2], "RPBE": [0.04, 0.75, 5.9, 7.1, 7.9], "bonds_at_the_saddle": "C–H 1.34 Å", "log10_prefactor": 13.6}, {"step": "cyclo[C(CHCH2)CHCHCHCH]* → cyclo[C(CHCH)CHCHCHCH]* + H*", "rev-vdW-DF2": [0.0, 0.54, 8.7, 9.5, 10.0], "r²SCAN+rVV10": [-0.07, 0.51, 9.0, 9.7, 10.2], "optB88-vdW": [0.11, 0.64, 7.6, 8.5, 9.2], "RPBE": [0.12, 0.66, 7.4, 8.4, 9.1], "bonds_at_the_saddle": "C–H 1.61 Å", "log10_prefactor": 14.2}, {"step": "cyclo[C(CHCH)CHCHCHCH]* → cyclo[C(CHC)CHCHCHCH]* + H*", "rev-vdW-DF2": [0.0, 0.55, 8.5, 9.3, 9.9], "r²SCAN+rVV10": [-0.05, 0.56, 8.4, 9.3, 9.9], "optB88-vdW": [0.05, 0.62, 7.8, 8.8, 9.4], "RPBE": [0.02, 0.59, 8.0, 9.0, 9.6], "bonds_at_the_saddle": "C–H 1.59 Å", "log10_prefactor": 14.2}, {"step": "cyclo[C(CHC)CHCHCHCH]* → CHCHCHCHCCHC*", "rev-vdW-DF2": [0.27, 1.13, 1.5, 3.5, 4.9], "r²SCAN+rVV10": [0.23, 1.18, 0.9, 3.1, 4.5], "optB88-vdW": [0.34, 1.2, 0.8, 2.9, 4.4], "RPBE": [0.34, 1.2, 0.7, 2.9, 4.4], "bonds_at_the_saddle": "C–C 1.96 Å", "log10_prefactor": 13.5}, {"step": "CHCHCHCHCCHC* → CCHCHCHCCHC* + H*", "rev-vdW-DF2": [-0.17, 0.43, 9.6, 10.3, 10.7], "r²SCAN+rVV10": [-0.29, 0.35, 10.4, 10.9, 11.3], "optB88-vdW": [-0.1, 0.51, 8.8, 9.6, 10.2], "RPBE": [-0.12, 0.49, 9.0, 9.7, 10.3], "bonds_at_the_saddle": "C–H 1.55 Å", "log10_prefactor": 14.0}, {"step": "2 H* → H2*, with no saddle by assumption", "times": "6", "note": "Many starts of H2* fell apart as they relaxed on the learned potential PET-MAD, so the simulation lets it split and rejoin with no saddle, beside any path that has one. DFT didn't test that.", "reaction_energy_eV": {"rev-vdW-DF2": 0.57, "r²SCAN+rVV10": 0.62, "optB88-vdW": 0.53, "RPBE": 0.53}}, {"step": "H2* → H2(g)", "times": "6", "rev-vdW-DF2": [0.47, 0.47, 9.4, 10.2, 10.7], "r²SCAN+rVV10": [0.65, 0.65, 7.4, 8.6, 9.3], "optB88-vdW": [0.39, 0.39, 10.3, 10.9, 11.3], "RPBE": [0.22, 0.22, 12.0, 12.3, 12.6], "log10_prefactor": 14.3}, {"step": "Rh* → Rh(s)", "reaction_energy_eV": {"rev-vdW-DF2": -1.55, "r²SCAN+rVV10": -1.62, "optB88-vdW": -1.47, "RPBE": -1.36}}]}, {"dose": "O3", "sum": "CCHCHCHCCHCHC* + CCHCHCHCCHC* + 81/2 O3(g) → 15 CO2(g) + 81/2 O2(g) + 9/2 H2O(g) + 6 O*", "steps": [{"step": "CCHCHCHCCHCHC* → CCHCHCHC* + CHCHC*", "rev-vdW-DF2": [0.22, 1.32, 0.3, 2.7, 4.4], "r²SCAN+rVV10": [0.16, 1.37, -0.3, 2.2, 4.0], "optB88-vdW": [0.2, 1.28, 0.7, 3.0, 4.7], "RPBE": [0.06, 1.23, 1.3, 3.5, 5.1], "bonds_at_the_saddle": "C–C 2.01 Å", "log10_prefactor": 14.3}, {"step": "O3(g) → O2* + O*", "times": "81/2", "note": "No minimum was found for O3*, whose pieces stand for it.", "rev-vdW-DF2": [-5.22, 0.0, 5.1, 5.0, 5.0], "r²SCAN+rVV10": [-5.83, 0.0, 5.1, 5.0, 5.0], "optB88-vdW": [-5.32, 0.0, 5.1, 5.0, 5.0], "RPBE": [-4.15, 0.0, 5.1, 5.0, 5.0]}, {"step": "CCHCHCHCCHC* + O* → CCHCCHCHCHCO*", "rev-vdW-DF2": [0.11, 1.67, -4.5, -1.4, 0.7], "r²SCAN+rVV10": [0.18, 1.84, -6.3, -2.9, -0.5], "optB88-vdW": [0.1, 1.68, -4.6, -1.5, 0.7], "RPBE": [0.03, 1.68, -4.6, -1.5, 0.7], "bonds_at_the_saddle": "C–O 1.91 Å", "log10_prefactor": 13.3}, {"step": "CCHCCHCHCHCO* → CHCHCHCCHC* + CO*", "rev-vdW-DF2": [-0.47, 0.75, 6.4, 7.8, 8.7], "r²SCAN+rVV10": [-0.46, 0.83, 5.6, 7.0, 8.1], "optB88-vdW": [-0.41, 0.74, 6.6, 7.9, 8.8], "RPBE": [-0.6, 0.54, 8.6, 9.6, 10.2], "bonds_at_the_saddle": "C–C 1.81 Å", "log10_prefactor": 14.3}, {"step": "CHCHCHCCHC* → CCHCHCCHC* + H*", "rev-vdW-DF2": [-0.27, 0.34, 10.7, 11.1, 11.5], "r²SCAN+rVV10": [-0.34, 0.31, 10.9, 11.4, 11.7], "optB88-vdW": [-0.22, 0.39, 10.1, 10.6, 11.0], "RPBE": [-0.24, 0.37, 10.3, 10.8, 11.2], "bonds_at_the_saddle": "C–H 1.56 Å", "log10_prefactor": 14.1}, {"step": "CCHCHCCHC* + O* → CCHCHC(O)CHC*", "rev-vdW-DF2": [0.36, 1.25, 0.0, 2.3, 4.0], "r²SCAN+rVV10": [0.38, 1.45, -2.2, 0.5, 2.4], "optB88-vdW": [0.33, 1.14, 1.1, 3.2, 4.8], "RPBE": [0.3, 1.11, 1.4, 3.5, 4.9], "bonds_at_the_saddle": "C–O 2.02 Å", "log10_prefactor": 13.2}, {"step": "CCHCHC(O)CHC* → CCHCO* + CHCHC*", "rev-vdW-DF2": [0.11, 0.86, 4.7, 6.3, 7.4], "r²SCAN+rVV10": [0.06, 0.98, 3.4, 5.2, 6.5], "optB88-vdW": [0.14, 0.84, 5.0, 6.5, 7.6], "RPBE": [0.04, 0.66, 6.9, 8.1, 8.9], "bonds_at_the_saddle": "C–C 1.93 Å", "log10_prefactor": 13.9}, {"step": "CCHCHCHC* + O* → CCHCHCHCO*", "rev-vdW-DF2": [0.28, 1.66, -4.6, -1.5, 0.6], "r²SCAN+rVV10": [0.32, 1.81, -6.2, -2.8, -0.5], "optB88-vdW": [0.32, 1.68, -4.8, -1.7, 0.5], "RPBE": [0.29, 1.7, -5.0, -1.9, 0.4], "bonds_at_the_saddle": "C–O 1.89 Å", "log10_prefactor": 13.1}, {"step": "CCHCHCHCO* → CHCHCHC* + CO*", "rev-vdW-DF2": [-0.66, 0.7, 6.7, 8.0, 8.8], "r²SCAN+rVV10": [-0.68, 0.77, 6.0, 7.3, 8.3], "optB88-vdW": [-0.6, 0.71, 6.6, 7.9, 8.8], "RPBE": [-0.77, 0.53, 8.6, 9.5, 10.1], "bonds_at_the_saddle": "C–C 1.82 Å", "log10_prefactor": 14.1}, {"step": "CHCHCHC* → CCHCHC* + H*", "rev-vdW-DF2": [-0.25, 0.33, 10.8, 11.2, 11.5], "r²SCAN+rVV10": [-0.31, 0.3, 11.0, 11.4, 11.7], "optB88-vdW": [-0.21, 0.38, 10.2, 10.7, 11.1], "RPBE": [-0.23, 0.36, 10.4, 10.9, 11.3], "bonds_at_the_saddle": "C–H 1.57 Å", "log10_prefactor": 14.1}, {"step": "CCHCHC* + O* → CCHCHCO*", "rev-vdW-DF2": [0.0, 1.73, -4.7, -1.5, 0.8], "r²SCAN+rVV10": [0.07, 1.94, -6.9, -3.3, -0.8], "optB88-vdW": [-0.02, 1.65, -3.8, -0.8, 1.4], "RPBE": [-0.1, 1.61, -3.4, -0.4, 1.7], "bonds_at_the_saddle": "C–O 1.89 Å", "log10_prefactor": 13.8}, {"step": "CCHCHCO* → CHCHC* + CO*", "rev-vdW-DF2": [-0.43, 0.87, 4.9, 6.5, 7.6], "r²SCAN+rVV10": [-0.47, 0.92, 4.3, 6.0, 7.2], "optB88-vdW": [-0.42, 0.87, 4.9, 6.5, 7.6], "RPBE": [-0.56, 0.68, 6.9, 8.1, 9.0], "bonds_at_the_saddle": "C–C 1.80 Å", "log10_prefactor": 14.1}, {"step": "CCHCO* → CHC* + CO*", "rev-vdW-DF2": [-0.61, 0.63, 8.0, 9.1, 9.9], "r²SCAN+rVV10": [-0.65, 0.71, 7.1, 8.4, 9.3], "optB88-vdW": [-0.57, 0.55, 8.8, 9.8, 10.5], "RPBE": [-0.71, 0.41, 10.3, 11.0, 11.6], "bonds_at_the_saddle": "C–C 2.02 Å", "log10_prefactor": 14.7}, {"step": "CHCHC* → CCHC* + H*", "times": "3", "rev-vdW-DF2": [0.23, 0.75, 6.4, 7.6, 8.4], "r²SCAN+rVV10": [0.19, 0.75, 6.4, 7.6, 8.4], "optB88-vdW": [0.32, 0.84, 5.5, 6.8, 7.8], "RPBE": [0.29, 0.81, 5.8, 7.1, 8.0], "bonds_at_the_saddle": "C–H 1.63 Å", "log10_prefactor": 14.2}, {"step": "CCHC* → CHC* + C*", "times": "3", "rev-vdW-DF2": [-0.02, 1.13, 2.1, 4.2, 5.6], "r²SCAN+rVV10": [-0.18, 1.13, 2.2, 4.2, 5.6], "optB88-vdW": [0.04, 1.13, 2.2, 4.2, 5.6], "RPBE": [0.07, 1.18, 1.6, 3.7, 5.2], "bonds_at_the_saddle": "C–C 2.15 Å", "log10_prefactor": 14.1}, {"step": "CHC* + O* → CHCO*", "times": "4", "rev-vdW-DF2": [-0.22, 1.61, -4.2, -1.2, 0.9], "r²SCAN+rVV10": [-0.03, 1.78, -6.0, -2.7, -0.3], "optB88-vdW": [-0.32, 1.57, -3.7, -0.8, 1.3], "RPBE": [-0.56, 1.57, -3.8, -0.9, 1.2], "bonds_at_the_saddle": "C–O 1.90 Å", "log10_prefactor": 13.0}, {"step": "CHCO* → CO* + CH*", "times": "4", "rev-vdW-DF2": [-1.19, 0.24, 11.0, 11.4, 11.7], "r²SCAN+rVV10": [-1.33, 0.2, 11.4, 11.8, 12.0], "optB88-vdW": [-1.13, 0.32, 10.1, 10.7, 11.0], "RPBE": [-1.11, 0.31, 10.2, 10.8, 11.1], "bonds_at_the_saddle": "C–C 1.59 Å", "log10_prefactor": 13.5}, {"step": "O2* → O2(g)", "times": "81/2", "rev-vdW-DF2": [1.7, 1.7, -1.0, 2.1, 4.2], "r²SCAN+rVV10": [1.71, 1.71, -1.1, 2.0, 4.1], "optB88-vdW": [1.73, 1.73, -1.3, 1.8, 3.9], "RPBE": [0.92, 0.92, 7.3, 8.9, 10.0], "log10_prefactor": 17.0}, {"step": "CH* + O* → HCO*", "times": "4", "rev-vdW-DF2": [0.4, 1.68, -4.6, -1.5, 0.7], "r²SCAN+rVV10": [0.52, 1.84, -6.3, -2.9, -0.4], "optB88-vdW": [0.36, 1.69, -4.6, -1.5, 0.7], "RPBE": [0.28, 1.66, -4.4, -1.3, 0.9], "bonds_at_the_saddle": "C–O 1.81 Å", "log10_prefactor": 13.3}, {"step": "HCO* → CO* + H*", "times": "4", "rev-vdW-DF2": [-1.08, 0.34, 10.3, 10.8, 11.2], "r²SCAN+rVV10": [-1.15, 0.31, 10.7, 11.2, 11.5], "optB88-vdW": [-1.01, 0.39, 9.8, 10.4, 10.9], "RPBE": [-1.15, 0.35, 10.2, 10.8, 11.2], "bonds_at_the_saddle": "C–H 1.19 Å", "log10_prefactor": 13.9}, {"step": "C* + O* → CO*", "times": "3", "rev-vdW-DF2": [-0.96, 1.84, -6.1, -2.7, -0.3], "r²SCAN+rVV10": [-0.79, 2.03, -8.2, -4.4, -1.8], "optB88-vdW": [-1.0, 1.84, -6.1, -2.7, -0.3], "RPBE": [-1.24, 1.8, -5.7, -2.4, 0.0], "bonds_at_the_saddle": "C–O 1.86 Å", "log10_prefactor": 13.5}, {"step": "CO* + O* → CO2*", "times": "15", "rev-vdW-DF2": [0.95, 1.43, -2.1, 0.6, 2.5], "r²SCAN+rVV10": [1.12, 1.54, -3.2, -0.3, 1.7], "optB88-vdW": [0.86, 1.39, -1.6, 1.0, 2.9], "RPBE": [0.38, 1.36, -1.2, 1.3, 3.1], "bonds_at_the_saddle": "O–C 1.78 Å", "log10_prefactor": 13.2}, {"step": "CO2* → CO2(g)", "times": "15", "rev-vdW-DF2": [0.17, 0.17, 12.3, 12.4, 12.5], "r²SCAN+rVV10": [0.27, 0.27, 11.3, 11.6, 11.8], "optB88-vdW": [0.23, 0.23, 11.7, 11.9, 12.1], "RPBE": [-0.11, 0.0, 13.0, 13.1, 13.1], "log10_prefactor": 14.0}, {"step": "H* + O* → OH*", "times": "9/2", "rev-vdW-DF2": [0.29, 1.29, 0.6, 2.9, 4.5], "r²SCAN+rVV10": [0.29, 1.4, -0.6, 1.9, 3.7], "optB88-vdW": [0.25, 1.3, 0.4, 2.8, 4.4], "RPBE": [0.3, 1.27, 0.8, 3.1, 4.7], "bonds_at_the_saddle": "O–H 1.36 Å", "log10_prefactor": 14.2}, {"step": "OH* + H* → H2O*", "times": "9/2", "rev-vdW-DF2": [0.03, 0.95, 4.0, 5.8, 7.0], "r²SCAN+rVV10": [0.17, 1.14, 2.0, 4.1, 5.5], "optB88-vdW": [-0.01, 0.94, 4.1, 5.8, 7.0], "RPBE": [-0.24, 0.77, 5.9, 7.3, 8.3], "bonds_at_the_saddle": "O–H 1.53 Å", "log10_prefactor": 14.1}, {"step": "H2O* → H2O(g)", "times": "9/2", "rev-vdW-DF2": [0.5, 0.5, 10.1, 10.8, 11.3], "r²SCAN+rVV10": [0.64, 0.64, 8.6, 9.6, 10.2], "optB88-vdW": [0.51, 0.51, 10.0, 10.7, 11.2], "RPBE": [0.08, 0.08, 13.0, 13.1, 13.1], "log10_prefactor": 15.2}]}, {"dose": "H2", "sum": "6 H2(g) + 6 O* → 6 H2O(g)", "steps": [{"step": "H2(g) → H2*", "times": "6", "rev-vdW-DF2": [-0.47, 0.0, 5.8, 5.7, 5.7], "r²SCAN+rVV10": [-0.65, 0.0, 5.8, 5.7, 5.7], "optB88-vdW": [-0.39, 0.0, 5.8, 5.7, 5.7], "RPBE": [-0.22, 0.0, 5.8, 5.7, 5.7]}, {"step": "H2* → 2 H*", "times": "6", "rev-vdW-DF2": [-0.57, 0.02, 13.0, 13.1, 13.1], "r²SCAN+rVV10": [-0.62, 0.01, 13.0, 13.1, 13.1], "optB88-vdW": [-0.53, 0.04, 13.0, 13.1, 13.1], "RPBE": [-0.53, 0.03, 13.0, 13.1, 13.1], "bonds_at_the_saddle": "H–H 1.17 Å", "log10_prefactor": 13.3}, {"step": "H* + O* → OH*", "times": "12", "values": "as above"}, {"step": "2 OH* → H2O* + O*", "times": "6", "rev-vdW-DF2": [-0.26, 0.11, 12.1, 12.2, 12.2], "r²SCAN+rVV10": [-0.11, 0.26, 10.5, 10.9, 11.1], "optB88-vdW": [-0.26, 0.11, 12.1, 12.2, 12.2], "RPBE": [-0.53, 0.0, 13.0, 13.1, 13.1], "bonds_at_the_saddle": "O–H 1.32 Å, H–O 1.14 Å", "log10_prefactor": 13.2}, {"step": "H2O* → H2O(g)", "times": "6", "values": "as above"}]}]}, "competing_reactions": {"fastest_steps_of_each_reactant_and_ligand": {"Rh(EtCp)(cod)*": [{"step": "Rh(EtCp)(cod)* → Rh(cyclo[C(CHCH3)CHCHCHCH])(cod)* + H*", "values": "as above"}, {"step": "Rh(EtCp)(cod)* → Rh(cyclo[CH2CH2CHCHCH2CHCHCH])(EtCp)* + H*", "rev-vdW-DF2": [-1.77, 0.65, 7.1, 8.1, 8.8], "r²SCAN+rVV10": [-2.12, 0.65, 7.1, 8.1, 8.8], "optB88-vdW": [-1.59, 0.65, 7.0, 8.0, 8.7], "RPBE": [-0.25, 0.82, 5.3, 6.6, 7.5], "bonds_at_the_saddle": "C–H 1.57 Å", "log10_prefactor": 13.8}, {"step": "Rh(EtCp)(cod)* → Rh(cod)* + (EtCp)*", "note": "Its top isn't a converged saddle, but is held where a learned potential's was.", "rev-vdW-DF2": [-2.12, 0.65, 5.8, 6.9, 7.8], "r²SCAN+rVV10": [-2.32, 0.65, 5.7, 6.9, 7.7], "optB88-vdW": [-2.09, 0.7, 5.2, 6.5, 7.4], "RPBE": [-1.4, 0.75, 4.7, 6.0, 7.0], "log10_prefactor": 12.6}, {"step": "Rh(EtCp)(cod)* → Rh(EtCp)(cod)(g)", "rev-vdW-DF2": [1.56, 1.56, 1.2, 4.0, 6.0], "r²SCAN+rVV10": [1.96, 1.96, -3.0, 0.5, 3.0], "optB88-vdW": [1.63, 1.63, 0.5, 3.5, 5.5], "RPBE": [-0.37, 0.0, 13.0, 13.1, 13.1], "log10_prefactor": 17.8}], "H2*": [{"step": "H2* → 2 H*", "values": "as above"}, {"step": "H2* → H2(g)", "values": "as above"}], "(EtCp)*": [{"step": "(EtCp)* → cyclo[C(CHCH3)CHCHCHCH]* + H*", "rev-vdW-DF2": [-0.46, 0.34, 10.3, 10.8, 11.2], "r²SCAN+rVV10": [-0.56, 0.31, 10.7, 11.1, 11.4], "optB88-vdW": [-0.39, 0.43, 9.4, 10.1, 10.5], "RPBE": [-0.27, 0.48, 8.9, 9.7, 10.2], "bonds_at_the_saddle": "C–H 1.42 Å", "log10_prefactor": 13.8}, {"step": "(EtCp)* + O* → cyclo[C(CHCH3)CHCHCHCH]* + OH*", "rev-vdW-DF2": [-0.17, 1.08, 2.7, 4.5, 5.8], "r²SCAN+rVV10": [-0.27, 1.16, 1.8, 3.8, 5.2], "optB88-vdW": [-0.14, 1.08, 2.7, 4.5, 5.8], "RPBE": [0.03, 1.02, 3.3, 5.0, 6.2], "bonds_at_the_saddle": "C–H 1.44 Å, H–O 1.14 Å", "log10_prefactor": 14.0}], "cod*": [{"step": "cod* → cyclo[CH2CH2CHCHCH2CHCHCH]* + H*", "rev-vdW-DF2": [-0.63, 0.23, 11.5, 11.7, 11.9], "r²SCAN+rVV10": [-0.7, 0.22, 11.5, 11.7, 11.9], "optB88-vdW": [-0.54, 0.31, 10.6, 11.0, 11.3], "RPBE": [-0.46, 0.35, 10.1, 10.6, 11.0], "bonds_at_the_saddle": "C–H 1.33 Å", "log10_prefactor": 13.7}, {"step": "cod* + O* → cyclo[CH2CH2CHCHCH2CHCHCH]* + OH*", "rev-vdW-DF2": [-0.34, 1.02, 3.6, 5.3, 6.5], "r²SCAN+rVV10": [-0.41, 1.09, 2.9, 4.7, 6.0], "optB88-vdW": [-0.29, 1.12, 2.6, 4.4, 5.8], "RPBE": [-0.16, 1.18, 1.9, 3.9, 5.3], "bonds_at_the_saddle": "C–H 1.42 Å, H–O 1.44 Å", "log10_prefactor": 14.3}, {"step": "cod* → cod(g)", "rev-vdW-DF2": [2.06, 2.06, -3.5, 0.4, 3.1], "r²SCAN+rVV10": [2.57, 2.57, -9.0, -4.1, -0.8], "optB88-vdW": [1.95, 1.95, -2.3, 1.3, 3.9], "RPBE": [-0.06, 0.0, 13.0, 13.1, 13.1], "log10_prefactor": 18.5}]}, "the_precursor_alone": {"about": "One dose and purge of the precursor on the clean face at 400 °C, in rev-vdW-DF2's simulation.", "gases_given_off_less_taken_up_per_nm2": {"H2(g)": 8.6, "Rh(EtCp)(cod)(g)": -1.2}, "left_on_each_nm2": {"CCHCHC(C)CHC*": 1.5, "CCHCHCHC*": 0.98, "CCHCHC*": 0.88}, "one_of_its_routes": "Rh(EtCp)(cod)(g) → Rh(s) + CCHCHC(C)CHC* + 2 CCHCHC* + 7 H2(g)", "steps": [{"step": "Rh(EtCp)(cod)(g) → Rh(EtCp)(cod)*", "values": "as above"}, {"step": "Rh(EtCp)(cod)* → Rh(cyclo[C(CHCH3)CHCHCHCH])(cod)* + H*", "values": "as above"}, {"step": "Rh(cyclo[C(CHCH3)CHCHCHCH])(cod)* → Rh(cod)* + cyclo[C(CHCH3)CHCHCHCH]*", "values": "as above"}, {"step": "Rh(cod)* → Rh(cyclo[CH2CH2CHCHCH2CHCHCH])* + H*", "values": "as above"}, {"step": "Rh(cyclo[CH2CH2CHCHCH2CHCHCH])* → Rh* + cyclo[CH2CH2CHCHCH2CHCHCH]*", "values": "as above"}, {"step": "cyclo[CH2CH2CHCHCH2CHCHCH]* → cyclo[CH2CHCHCHCH2CHCHCH]* + H*", "values": "as above"}, {"step": "cyclo[CH2CHCHCHCH2CHCHCH]* → cyclo[CCHCH2CHCHCHCH2CH]* + H*", "values": "as above"}, {"step": "cyclo[CCHCH2CHCHCHCH2CH]* → cyclo[CCCH2CHCHCHCH2CH]* + H*", "values": "as above"}, {"step": "cyclo[CCCH2CHCHCHCH2CH]* → cyclo[CCCH2CHCHCCH2CH]* + H*", "values": "as above"}, {"step": "cyclo[CCCH2CHCHCCH2CH]* → cyclo[CCCH2CHCHCCHCH]* + H*", "values": "as above"}, {"step": "cyclo[CCCH2CHCHCCHCH]* → cyclo[CCCHCHCCHCHCH]* + H*", "values": "as above"}, {"step": "cyclo[CCCHCHCCHCHCH]* → CCHCHCHCCHCHC*", "values": "as above"}, {"step": "cyclo[C(CHCH3)CHCHCHCH]* → cyclo[C(CHCH2)CHCHCHCH]* + H*", "values": "as above"}, {"step": "cyclo[C(CHCH2)CHCHCHCH]* → cyclo[C(CHCH)CHCHCHCH]* + H*", "values": "as above"}, {"step": "cyclo[C(CHCH)CHCHCHCH]* → cyclo[C(CHC)CHCHCHCH]* + H*", "values": "as above"}, {"step": "CCHCHCHCCHCHC* → CHCHCHC* + CCHCHC*", "rev-vdW-DF2": [0.26, 1.37, -0.4, 2.1, 3.9], "r²SCAN+rVV10": [0.2, 1.45, -1.3, 1.3, 3.2], "optB88-vdW": [0.35, 1.34, -0.1, 2.3, 4.1], "RPBE": [0.24, 1.23, 1.1, 3.3, 4.9], "bonds_at_the_saddle": "C–C 1.98 Å", "log10_prefactor": 14.1}, {"step": "cyclo[C(CHC)CHCHCHCH]* → CHCHCHC(CH)CHC*", "rev-vdW-DF2": [0.55, 1.17, 0.9, 3.0, 4.5], "r²SCAN+rVV10": [0.51, 1.19, 0.7, 2.8, 4.3], "optB88-vdW": [0.66, 1.26, -0.1, 2.2, 3.8], "RPBE": [0.67, 1.26, -0.1, 2.2, 3.8], "bonds_at_the_saddle": "C–C 1.99 Å", "log10_prefactor": 13.3}, {"step": "CHCHCHC(CH)CHC* → CCHCHC(CH)CHC* + H*", "rev-vdW-DF2": [-0.14, 0.44, 9.7, 10.4, 10.8], "r²SCAN+rVV10": [-0.21, 0.41, 10.0, 10.6, 11.0], "optB88-vdW": [-0.07, 0.51, 9.0, 9.8, 10.3], "RPBE": [-0.1, 0.49, 9.2, 9.9, 10.5], "bonds_at_the_saddle": "C–H 1.59 Å", "log10_prefactor": 14.2}, {"step": "CCHCHC(CH)CHC* → CCHCHC(C)CHC* + H*", "rev-vdW-DF2": [-0.15, 0.42, 10.3, 10.9, 11.3], "r²SCAN+rVV10": [-0.17, 0.44, 10.0, 10.7, 11.1], "optB88-vdW": [-0.15, 0.42, 10.2, 10.8, 11.3], "RPBE": [-0.29, 0.3, 11.5, 11.9, 12.2], "bonds_at_the_saddle": "C–H 1.59 Å", "log10_prefactor": 14.6}, {"step": "CHCHCHC* → CCHCHC* + H*", "values": "as above"}, {"step": "2 H* → H2*, with no saddle by assumption", "times": "7", "values": "as above"}, {"step": "H2* → H2(g)", "times": "7", "values": "as above"}, {"step": "Rh* → Rh(s)", "values": "as above"}]}, "by_thermodynamics": {"about": "Each reactant's most favourable overall reaction by itself or with the film, whatever its rate, among the calculated solids and this network's gases, by rev-vdW-DF2's free energy at 300 °C.", "Rh(EtCp)(cod)": {"reaction": "Rh(EtCp)(cod)(g) → Rh(s) + 39/4 C(s) + 21/4 CH4(g)", "electronic energy, and free energy at 200, 300 and 400 °C with each gas at 1 bar, in eV": {"rev-vdW-DF2": [-5.4, -8.44, -9.0, -9.54], "r²SCAN+rVV10": [-5.55, -8.59, -9.15, -9.69], "optB88-vdW": [-5.59, -8.63, -9.19, -9.73], "RPBE": [-4.87, -7.9, -8.46, -9.0]}, "agreement": "The functionals agree on the sign at 300 °C, where they differ by up to 0.73 eV, or 8% of its mean size."}, "O3": {"reaction": "3/2 Rh(s) + O3(g) → 3/2 RhO2(s)", "electronic energy, and free energy at 200, 300 and 400 °C with each gas at 1 bar, in eV": {"rev-vdW-DF2": [-5.55, -4.43, -4.21, -3.99], "r²SCAN+rVV10": [-6.35, -5.22, -5.01, -4.79], "optB88-vdW": [-5.94, -4.82, -4.6, -4.38], "RPBE": [-4.22, -3.1, -2.88, -2.67]}, "agreement": "The functionals agree on the sign at 300 °C, where they differ by up to 2.13 eV, or 51% of its mean size."}, "H2": "none"}, "decomposition_in_the_gas": {"method": "Single points in Gaussian bases in our DFT code, on PBE0-D3(BJ) structures, for the single steps that a search with the learned potential OrbMol-v2 found likeliest. Saddles have transition-state theory's rates, and bonds that break without one a ceiling, from rejoining at every collision. The rates are for 10 Pa of the vapour in 100 Pa of N2, and are forward ones alone, so less is lost where the products rejoin. Surfaces, chains and routes of several steps aren't counted, and can be far faster. Against 5 measured rates of silanes' and aluminium alkyls' eliminations at high pressure, the rates were off by a mean factor of 18.1 in ωB97M-V, 19.8 in PBE0-D3(BJ) and 86.0 in r²SCAN-D4. As free-energy barriers, in ωB97M-V, 8 differences between them of over 0.2 eV (0.68 on average) were 29% off, and 100% had the right sign. So ωB97M-V missed our pass mark (tenfold, with differences under 50% off and 85% right in sign). No transition metal's rate was checked, nor the slowing at low pressure. These rates aren't in the simulation.", "Rh(EtCp)(cod)": {"fastest_at_400_°C": "Rh(EtCp)(cod) → Rh(EtCp) + cod", "doubts": ["A cyclic diene can pass its hydrogens to the metal and on to another ligand, or lose them as H2, in several steps, which the total lacks.", "Some of these results are doubtful; see the notes after them."], "log10 of a ceiling on the calculated channels' forward rate per second at 200, 300 and 400 °C": {"ωB97M-V": [-15.5, -9.0, -4.5], "PBE0-D3(BJ)": [-16.2, -10.0, -5.5], "r²SCAN-D4": [-12.9, -7.2, -3.3], "ωB97M(2)": [-18.1, -11.7, -7.0]}, "notes_on_the_results": {"doubts": ["The fastest channel, Rh(EtCp)(cod) → Rh(EtCp) + cod, needs a change of spin, so its real rate may be lower by many powers of ten.", "ωB97M-V's energy of Rh(EtCp)(cod) → Rh(EtCp) + cod is 54 kJ/mol below CCSD(T)'s 402 (both electronic), so the main value is unsure."]}}, "O3": {"fastest_at_400_°C": "O3 → O2 + O", "log10 of a ceiling on the calculated channels' forward rate per second at 200, 300 and 400 °C": {"ωB97M-V": [0.5, 1.8, 2.7], "PBE0-D3(BJ)": [0.5, 1.8, 2.7], "r²SCAN-D4": [-1.4, 0.2, 1.4], "ωB97M(2)": [0.3, 1.6, 2.5], "CCSD(T)": [-1.6, 0.1, 1.3]}}, "H2": {"fastest_at_400_°C": "H2 → 2 H", "log10 of a ceiling on the calculated channels' forward rate per second at 200, 300 and 400 °C": {"ωB97M-V": [-39.8, -31.6, -25.8], "PBE0-D3(BJ)": [-38.0, -30.1, -24.5], "r²SCAN-D4": [-39.4, -31.3, -25.6], "ωB97M(2)": [-39.8, -31.6, -25.8], "CCSD(T)": [-40.2, -31.9, -26.1]}}}}, "simulated_growth": {"about": "Simulated every 25 °C. Growth is the metal's atoms a nm² in the last cycle, and counts from 0.15. It's unlimited, as in chemical vapour deposition, if it's over 30 or if a dose of the precursor by itself still deposits over a quarter as much after 200 to 1,900 s of it, on the shared steps, which lack any traps or routes that this cycle's add. That deposit may then still be changing, by tenfold or more. What one reactant deposits otherwise is named at about that share, and etching is a net loss of the metal. Such rates assume an endless supply of gas. Self-limited growth needn't be saturated, since the cycle may clear the residues that stop a reactant by itself. A window is where growth is self-limited, the metal's share of the deposit is within 9 at.% of the film's, the precursor doesn't go on depositing with its residues, and no foreign solid is named. One is named only if it's favoured at the end of every dose (in unlimited growth, of the precursor's), among the elements and the incomplete set of compounds, nearly all binary, that were calculated. The face also has to hold over one atom a nm² of each of its foreign elements, even if only in whole ligands, so a solid may be favoured within a window too. Of several, the one that gains most for each of its atoms is named, though another may be more stable. Where the cycles swing, and no solid passes that test in all of them, one that passes it in over half of them is named. All four functionals put every checked deposition from a halide, a carbonyl or RuO4 too far uphill, by about half of its enthalpy's mean size, so a lack of growth, or etching, may be false even where they agree.", "doubt": "The precursor's carbon has no sink in the model's main runs, so any that stays shuts the face, and limits the growth by assumption. A lack of deposition by the precursor alone, or a window's upper end, is therefore no sign that it's stable. In the other limit, if its carbon can also become graphite with no barrier, which may be too easy, the precursor alone first goes on depositing at 325 °C in rev-vdW-DF2. Only bare C atoms and chains become graphite, so any other fragments can jam the face, and delay that by over 100 K. At 150 °C in r²SCAN+rVV10; 125 °C in optB88-vdW the cycles don't settle, but swing, and their mean is given. Such swings need the model's uniform layer, and may not be real.", "rev-vdW-DF2": {"outcomes": {"50 to 125 °C": "no growth of Rh", "150 to 650 °C": "self-limited growth"}, "°C": [100, 150, 200, 250, 300, 350, 400], "Rh in a cycle": [0, 1.1, 1.4, 1.3, 1.3, 1.2, 1.2], "Rh from the precursor alone, with no sink for its carbon": [0, 0, 0, 0, 0, 0, 0], "Rh from the precursor alone, if its residues can form solids, and its carbon graphite, with no barrier": [0, 0, 0, 0.0077, 0, 1.5, 2.5], "C left in broken ligands by its first dose": [17, 21, 21, 20, 20, 19, 19], "at_125_°C_where_the_cycles_give_no_growth": {"left_on_each_nm2": {"CCHC*": 4.9, "O*": 1.4, "CHCHC*": 0.5, "H*": 0.083}, "most_limiting_step": "None was found within a few cycles, but making CH3CH2CH2* + H* → CH3CH2CH3* ten times faster both ways helps later. Over the last 20 of 200 more cycles the mean growth is 0.00025 with that haste, and 0.00016 without. No other step was followed so long."}}, "r²SCAN+rVV10": {"outcomes": {"50 °C": "no growth of Rh, with solid Rh2O3 favoured", "75 to 125 °C": "no growth of Rh", "150 to 650 °C": "self-limited growth"}, "°C": [100, 150, 200, 250, 300, 350, 400], "Rh in a cycle": [0, 0.81, 1.5, 1.4, 1.4, 1.3, 1.3], "Rh from the precursor alone, with no sink for its carbon": [0, 0, 0, 0, 0, 0, 0], "Rh from the precursor alone, if its residues can form solids, and its carbon graphite, with no barrier": [0, 0, 0, 0, 0, 1.1, 2.0], "where_the_layer_swings_from_cycle_to_cycle_so_that_the_last_ones'_mean_is_given": "150 °C", "C left in broken ligands by its first dose": [17, 22, 22, 21, 20, 20, 19], "at_125_°C_where_the_cycles_give_no_growth": {"left_on_each_nm2": {"H*": 4.4, "CHCHC*": 3.7, "O*": 2.9, "CCHC*": 1.7}, "most_limiting_step": "CCHCHCHCCHCHC* → CCHCHCHC* + CHCHC*, in the dose and purge of O3. Its barrier on the bare face is 1.37 eV. Made ten times faster both ways, it raises the growth a few cycles later from 0.0018 to 0.3, the most of 53 tried that pile up no residue. Over the last 20 of 200 more cycles the mean growth is 0.3 with that haste, and 0.0018 without."}}, "optB88-vdW": {"outcomes": {"50 to 100 °C": "no growth of Rh", "125 to 650 °C": "self-limited growth"}, "°C": [100, 150, 200, 250, 300, 350, 400], "Rh in a cycle": [0.011, 1.1, 1.4, 1.3, 1.3, 1.3, 1.3], "Rh from the precursor alone, with no sink for its carbon": [0.017, 0, 0, 0, 0, 0, 0], "Rh from the precursor alone, if its residues can form solids, and its carbon graphite, with no barrier": [0.017, 0, 0, 0, 0, 1.3, 2.7], "where_the_layer_swings_from_cycle_to_cycle_so_that_the_last_ones'_mean_is_given": "125 °C", "C left in broken ligands by its first dose": [17, 19, 21, 20, 20, 19, 19], "at_100_°C_where_the_cycles_give_no_growth": {"left_on_each_nm2": {"O*": 4.0, "CHCHC*": 1.6, "CCHC*": 1.5, "RhO(cod)*": 0.5}, "most_limiting_step": "None was confirmed. Making Rh(cyclo[CH2CH2CHCHCH2CHCHCH])* → Rh* + cyclo[CH2CH2CHCHCH2CHCHCH]* ten times faster both ways raises the growth a few cycles later from 0.01 to 0.057, the most of 37 tried that pile up no residue, but that gain fades. Over the last 20 of 200 more cycles the mean growth is 0.0063 with that haste, and 0.0058 without. No other step was followed so long."}}, "RPBE": {"outcomes": {"50 to 425 °C": "no growth of Rh", "450 to 650 °C": "etching"}, "°C": [100, 150, 200, 250, 300, 350, 400], "Rh in a cycle": [0, 0, 0, 0, 0, -0.027, -0.13], "Rh from the precursor alone, with no sink for its carbon": [0, 0, 0, 0, 0, 0, 0], "Rh from the precursor alone, if its residues can form solids, and its carbon graphite, with no barrier": [0, 0, 0, 0, 0, 0, 0], "C left in broken ligands by its first dose": [0, 0, 0, 0, 0, 0, 0], "at_400_°C_where_the_cycles_give_no_growth": {"left_on_each_nm2": {}}}, "rev-vdW-DF2, if every adsorbate crowds every other": {"50 to 225 °C": "no growth of Rh, with solid RhO2 favoured", "250 to 300 °C": "self-limited growth", "325 to 350 °C": "self-limited growth, with solid C favoured", "375 to 650 °C": "self-limited growth"}}, "one_simulated_cycle": {"about": "Cycle 3 of rev-vdW-DF2's simulation at 275 °C, on each nm². Only the largest amounts are given.", "doses": [{"dose": "Rh(EtCp)(cod)", "gases_given_off_less_taken_up": {"H2(g)": 8.5, "Rh(EtCp)(cod)(g)": -1.3}, "left_after_its_purge": {"CCHCHCHCCHC*": 0.97, "CCHCHC*": 0.83, "CCHCHCHC*": 0.54, "CCHC*": 0.49, "CCHCHCHCCHCHC*": 0.38, "CCHCHC(C)CHC*": 0.34}}, {"dose": "O3", "gases_given_off_less_taken_up": {"O2(g)": 24000000, "O3(g)": -16000000, "CO2(g)": 20, "H2O(g)": 5.0, "H2(g)": 0.29}, "left_after_its_purge": {"O*": 15}}, {"dose": "H2", "gases_given_off_less_taken_up": {"H2(g)": -15, "H2O(g)": 15}, "left_after_its_purge": {}}]}, "simulated_window_up_to_400_°C": {"rev-vdW-DF2": "150 to 400 °C", "r²SCAN+rVV10": "150 to 400 °C", "optB88-vdW": "125 to 400 °C", "RPBE": "none", "agreement": "The functionals disagree on whether there is one.", "rev-vdW-DF2, if every adsorbate crowds every other": "250 to 300 and 375 to 400 °C", "rev-vdW-DF2, if the steps whose tops weren't found have no barrier": "150 to 400 °C", "what the precursor's own deposition leaves of each window if its carbon can also become graphite with no barrier": {"rev-vdW-DF2": "150 to 300 °C", "r²SCAN+rVV10": "150 to 325 °C", "optB88-vdW": "125 to 325 °C"}, "caveat": "Within rev-vdW-DF2's window, a long dose of the precursor by itself favours solid C. It might go on decomposing on that solid, which the model can't show, so a real window may end far lower.", "solids_within_a_cycle": "At 275 °C rev-vdW-DF2 favours solid C after Rh(EtCp)(cod), by 0.75 eV an atom; and RhO2 after O3, by 1.21 eV an atom. The model keeps such atoms on top, for another dose to remove, so a real film may be less pure, or that solid."}}